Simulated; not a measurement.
{"material": "amorphous SiO₂/largely crystalline HfO₂ with an oxide layer of 50% Ce and 50% Nb", "family": "dipole layers between amorphous silica and largely crystalline hafnia", "design": {"dopant": "Nb", "codopant": "Ce", "share": 50}, "added_cations_1e14_per_cm2": {"Ce": 3.63, "Nb": 3.63}, "method": "Learned potentials made this structure. NEP89 quenched the two films, and PET-MAD relaxed them, and then, with every mass set to 25 u, melted the middle of the stack at 5000 K, held it at 3200 K for 4.5 ps, cooled it to 1400 K in 9 ps and then to 100 K, and relaxed it. r²SCAN at 500 eV (PAW, Γ point, dipole correction) then relaxed it for up to 12 steps, towards 0.12 eV/Å. Atoms tagged 0 stayed where the potentials put them, and those tagged 2 moved as one body. The undoped stacks' and crystalline oxides' values were calculated beforehand in the DFT code, with the same PAW files. A threshold shift is the vacuum step of a blank, which is the same stack with a layer of HfO₂, less this stack's.", "check_against_measurements": "This method missed its check: for six elements, differences between mean shifts were 0.32 V off, where 0.25 was allowed and predicting no change gives 0.44. That supports a large change's direction, and not its size. The other quantities are unchecked. No measured shift was compared for Ce. No measured shift was compared for Nb.", "limits": "There is no silicon channel, gate metal or fixed charge, and the layer was put at the interface by hand. The potentials have no explicit long-range electrostatics. PET-MAD's energies favour large dipoles more than r²SCAN's do, so it probably exaggerates differences between layers. The slab's free faces can set its gap. The melt's height is fixed by an assumed volume for each oxide, which the added thickness mostly repeats.", "note": "This is one small glass. Its step scatters from glass to glass by 0.6 to 1.2 V, depending on the layer, so only the mean of many is a prediction. A state's shares are as the DFT code divides it among the atoms, and another division would give other shares.", "zero_of_the_shifts": "The blank only adds HfO₂ to HfO₂, which should shift nothing, yet its vacuum step lies 0.26 ± 0.05 V from that of the stack with no layer, for an unknown cause. So the zero of these shifts is unsure by about that much, and those from the blank were mostly more negative than the measured ones.", "threshold_shift_of_all_cells_V": {"mean": -0.477, "standard_error": 0.052, "cells": 123, "mean_from_the_stack_with_no_layer": -0.204}, "r2SCAN": {"vacuum_step_hafnia_less_silica_eV": -1.098, "slab_gap_eV": 1.383, "highest_filled_state_shares": {"O": 0.91, "Si": 0.0, "Hf": 0.04, "Nb": 0.0, "Ce": 0.05}, "lowest_empty_state_shares": {"O": 0.05, "Si": 0.0, "Hf": 0.0, "Nb": 0.0, "Ce": 0.95}, "threshold_shift_V": 0.364, "largest_force_left_eV_per_angstrom": 0.23, "dopants": {"Ce": {"effective_coordination_number": 5.01, "oxygen_bond_angstrom": 2.204, "share_of_its_oxygens_on_Si": 0.11, "share_of_its_oxygens_on_Hf": 0.63}, "Nb": {"effective_coordination_number": 4.79, "oxygen_bond_angstrom": 1.923, "share_of_its_oxygens_on_Si": 0.19, "share_of_its_oxygens_on_Hf": 0.52}}, "Si_O_Si_bridges": 44, "oxygens_on_one_Si": 8, "O_O_bonds": 0}, "structure_from_the_learned_potentials": {"cell_angstrom": [10.5, 10.5, 30.0], "elements": "O O Si O O O O O O O Si O O O Si Si O O Si Si O O Si Si O O Si O Si Si O Si Si Si Si Si O Si Si O Si O Si O O O O O Si O O O O O O Si O O O O O O O Si O O Si O O O O O O Hf Hf Hf O O O Hf O O O O O Hf O O O Hf Hf Hf O O O Hf O O O O O Hf O O O O O O O Hf O O O O Hf O Hf O O Hf Hf O O O Hf O O O O O Hf O Hf Hf Hf Hf O Hf O O O Hf O Hf O Nb Ce O Ce O O O O O O Nb O O O O Ce Nb O Ce O O O O Nb O", "tags": "10100010110100101111011010000011100011111111101011110000100000100001011122112221211122111112122221211212212122121111121221112222222111121112222111111111111111111111111111", "positions_angstrom": [[8.536, 8.709, 10.273], [10.096, 2.97, 6.308], [1.893, 0.184, 11.431], [10.276, 7.886, 8.431], [8.275, 9.634, 7.788], [0.673, 5.413, 7.55], [8.126, 4.742, 10.619], [6.567, 9.819, 5.643], [1.12, 6.324, 10.01], [1.381, 1.605, 12.048], [7.968, 6.648, 6.657], [2.357, 6.134, 19.622], [10.433, 0.871, 7.852], [6.603, 4.826, 8.649], [4.758, 6.99, 11.852], [10.237, 1.318, 6.298], [4.859, 3.354, 13.602], [8.172, 0.181, 11.896], [7.049, 0.977, 11.005], [2.186, 5.373, 10.761], [8.426, 7.992, 5.801], [3.619, 2.695, 11.349], [5.046, 2.955, 12.058], [3.906, 7.888, 8.207], [3.375, 6.277, 11.393], [9.047, 0.356, 5.674], [1.273, 0.52, 8.684], [5.052, 3.951, 6.827], [8.095, 9.594, 6.175], [8.754, 8.41, 8.74], [5.688, 4.074, 11.11], [4.645, 9.656, 10.695], [3.115, 2.834, 9.811], [2.573, 0.771, 6.144], [4.541, 2.48, 7.278], [5.128, 10.182, 6.308], [3.462, 0.219, 10.922], [0.664, 3.051, 12.256], [8.52, 9.041, 11.858], [7.298, 8.261, 12.568], [6.584, 5.111, 10.276], [4.791, 8.654, 11.986], [0.823, 3.768, 15.265], [2.778, 4.401, 9.603], [1.504, 4.401, 11.874], [2.347, 10.496, 7.579], [6.057, 1.685, 12.07], [4.578, 6.407, 8.058], [8.849, 3.361, 10.127], [9.874, 2.974, 11.297], [5.968, 6.523, 10.833], [7.781, 2.091, 10.053], [7.896, 7.128, 8.226], [5.435, 1.147, 6.99], [3.135, 2.264, 6.482], [9.962, 4.317, 7.27], [6.04, 10.393, 10.272], [4.354, 2.448, 8.885], [2.32, 7.533, 7.968], [6.473, 6.124, 6.3], [8.878, 5.3, 6.547], [1.109, 0.936, 5.463], [4.137, 8.556, 9.631], [0.96, 6.769, 8.444], [9.624, 3.639, 8.717], [4.681, 8.892, 7.193], [5.628, 5.337, 7.45], [1.85, 1.956, 9.304], [3.78, 10.468, 5.384], [1.855, 9.584, 12.557], [0.216, 3.25, 13.809], [1.058, 10.205, 10.064], [5.707, 5.633, 22.605], [6.961, 2.131, 24.187], [8.703, 7.182, 19.419], [5.7, 1.963, 20.366], [8.43, 5.635, 22.792], [5.707, 2.132, 22.605], [5.669, 0.382, 24.562], [5.671, 5.787, 20.49], [5.668, 7.388, 24.561], [10.113, 7.375, 20.915], [4.423, 9.024, 18.773], [3.847, 7.075, 16.582], [0.415, 3.884, 24.553], [9.546, 7.384, 23.08], [1.416, 7.295, 17.411], [2.118, 8.733, 19.577], [10.192, 4.658, 16.084], [3.411, 6.17, 14.868], [5.751, 9.155, 20.411], [6.964, 9.13, 24.187], [4.452, 0.271, 20.988], [3.182, 2.134, 22.801], [5.71, 9.129, 22.603], [9.544, 3.884, 23.079], [0.415, 0.383, 24.554], [10.098, 5.641, 18.882], [8.431, 9.133, 22.793], [1.779, 3.564, 20.274], [5.741, 1.651, 15.994], [4.294, 7.386, 23.091], [7.218, 2.342, 19.107], [8.111, 7.382, 24.61], [2.856, 3.884, 24.613], [4.562, 7.436, 21.029], [5.668, 3.886, 24.562], [9.771, 3.853, 20.952], [8.109, 3.884, 24.605], [1.706, 9.132, 24.187], [7.084, 4.167, 16.743], [0.414, 7.384, 24.554], [6.986, 0.266, 20.546], [10.365, 0.169, 14.491], [5.106, 0.005, 17.03], [5.011, 3.888, 20.83], [8.343, 0.464, 18.91], [0.458, 5.628, 22.597], [7.329, 5.415, 19.324], [1.708, 5.631, 24.185], [6.963, 5.634, 24.186], [4.617, 1.404, 18.792], [1.024, 0.519, 18.838], [9.741, 2.181, 18.87], [9.545, 0.384, 23.081], [3.179, 9.136, 22.801], [2.855, 0.384, 24.616], [3.18, 5.635, 22.799], [0.454, 2.132, 22.599], [8.111, 0.382, 24.608], [4.296, 0.384, 23.092], [1.81, 0.459, 21.034], [10.228, 6.59, 16.621], [0.432, 9.385, 20.49], [0.782, 5.244, 20.519], [4.296, 3.886, 23.09], [1.082, 2.426, 16.106], [3.038, 0.136, 19.366], [6.742, 9.974, 18.104], [0.456, 9.129, 22.599], [8.428, 2.133, 22.792], [1.708, 2.133, 24.185], [2.854, 7.384, 24.614], [0.548, 2.036, 20.469], [9.897, 8.708, 12.558], [6.004, 3.32, 15.223], [0.966, 0.368, 16.575], [6.87, 7.152, 15.26], [8.642, 3.834, 18.381], [10.065, 7.732, 15.103], [2.137, 4.681, 15.108], [4.96, 4.935, 15.633], [9.634, 0.444, 20.911], [7.434, 9.863, 14.638], [8.967, 0.79, 16.858], [3.018, 7.361, 18.444], [7.545, 3.062, 14.3], [3.09, 0.159, 17.274], [4.769, 6.201, 18.734], [1.983, 7.172, 13.891], [6.152, 6.162, 17.041], [6.269, 8.488, 14.212], [7.062, 7.621, 20.457], [8.602, 1.088, 14.76], [9.383, 9.105, 19.081], [1.796, 9.384, 15.384], [5.003, 9.336, 15.368], [4.896, 6.72, 13.461], [0.838, 8.664, 13.936], [8.438, 6.995, 17.428]]}, "structure_after_r2SCAN": {"cell_angstrom": [10.5, 10.5, 30.0], "elements": "O O Si O O O O O O O Si O O O Si Si O O Si Si O O Si Si O O Si O Si Si O Si Si Si Si Si O Si Si O Si O Si O O O O O Si O O O O O O Si O O O O O O O Si O O Si O O O O O O Hf Hf Hf O O O Hf O O O O O Hf O O O Hf Hf Hf O O O Hf O O O O O Hf O O O O O O O Hf O O O O Hf O Hf O O Hf Hf O O O Hf O O O O O Hf O Hf Hf Hf Hf O Hf O O O Hf O Hf O Nb Ce O Ce O O O O O O Nb O O O O Ce Nb O Ce O O O O Nb O", "tags": "10100010110100101111011010000011100011111111101011110000100000100001011122112221211122111112122221211212212122121111121221112222222111121112222111111111111111111111111111", "positions_angstrom": [[8.535, 8.702, 10.265], [10.096, 2.97, 6.308], [1.907, 0.109, 11.449], [10.276, 7.886, 8.431], [8.275, 9.634, 7.788], [0.673, 5.413, 7.55], [8.114, 4.677, 10.634], [6.567, 9.819, 5.643], [1.108, 6.319, 10.011], [1.391, 1.545, 12.026], [7.968, 6.648, 6.657], [2.456, 5.898, 19.63], [10.433, 0.871, 7.852], [6.603, 4.826, 8.649], [4.761, 6.914, 11.835], [10.237, 1.318, 6.298], [4.786, 3.298, 13.545], [8.176, 0.149, 11.888], [7.05, 0.935, 10.978], [2.171, 5.349, 10.736], [8.426, 7.992, 5.801], [3.58, 2.665, 11.316], [5.014, 2.908, 12.008], [3.906, 7.888, 8.207], [3.385, 6.226, 11.347], [9.047, 0.356, 5.674], [1.273, 0.52, 8.684], [5.052, 3.951, 6.827], [8.095, 9.594, 6.175], [8.754, 8.41, 8.74], [5.661, 4.04, 11.081], [4.656, 9.607, 10.708], [3.096, 2.828, 9.781], [2.573, 0.771, 6.144], [4.541, 2.48, 7.278], [5.128, 10.182, 6.308], [3.485, 0.169, 10.964], [0.687, 2.992, 12.214], [8.516, 8.997, 11.848], [7.297, 8.208, 12.533], [6.584, 5.072, 10.274], [4.802, 8.585, 11.994], [0.846, 3.584, 15.257], [2.75, 4.39, 9.565], [1.504, 4.36, 11.851], [2.347, 10.496, 7.579], [6.033, 1.647, 12.008], [4.578, 6.407, 8.058], [8.851, 3.317, 10.115], [9.88, 2.919, 11.282], [5.977, 6.486, 10.818], [7.797, 2.036, 10.025], [7.896, 7.128, 8.226], [5.435, 1.147, 6.99], [3.135, 2.264, 6.482], [9.962, 4.317, 7.27], [6.059, 10.322, 10.271], [4.354, 2.448, 8.885], [2.32, 7.533, 7.968], [6.473, 6.124, 6.3], [8.878, 5.3, 6.547], [1.109, 0.936, 5.463], [4.138, 8.527, 9.64], [0.96, 6.769, 8.444], [9.624, 3.639, 8.717], [4.681, 8.892, 7.193], [5.628, 5.337, 7.45], [1.833, 1.958, 9.283], [3.78, 10.468, 5.384], [1.861, 9.524, 12.592], [0.26, 3.146, 13.78], [1.092, 10.178, 10.055], [5.775, 5.362, 22.485], [7.03, 1.86, 24.066], [8.822, 6.922, 19.22], [5.772, 1.701, 20.223], [8.498, 5.364, 22.671], [5.776, 1.861, 22.484], [5.738, 0.111, 24.441], [5.759, 5.51, 20.347], [5.736, 7.117, 24.44], [10.16, 7.117, 20.765], [4.523, 8.81, 18.686], [3.979, 7.028, 16.51], [0.483, 3.613, 24.432], [9.614, 7.113, 22.959], [1.548, 6.855, 17.345], [2.157, 8.502, 19.416], [10.057, 4.144, 16.13], [3.41, 6.126, 14.865], [5.781, 8.872, 20.359], [7.032, 8.859, 24.066], [4.513, 0.034, 20.87], [3.25, 1.863, 22.68], [5.779, 8.858, 22.482], [9.613, 3.612, 22.958], [0.484, 0.112, 24.433], [10.198, 5.326, 18.767], [8.5, 8.862, 22.672], [1.828, 3.279, 20.096], [5.568, 1.575, 15.924], [4.362, 7.115, 22.97], [7.274, 2.102, 18.953], [8.18, 7.111, 24.489], [2.925, 3.613, 24.492], [4.638, 7.153, 20.904], [5.737, 3.615, 24.441], [9.837, 3.572, 20.849], [8.178, 3.613, 24.484], [1.775, 8.861, 24.066], [7.053, 4.024, 16.612], [0.483, 7.112, 24.433], [7.033, -0.027, 20.321], [10.474, 0.018, 14.413], [5.102, -0.132, 16.9], [5.1, 3.623, 20.693], [8.369, 0.218, 18.699], [0.526, 5.357, 22.476], [7.415, 5.158, 19.184], [1.776, 5.36, 24.065], [7.032, 5.363, 24.066], [4.662, 1.17, 18.668], [1.047, 0.273, 18.767], [9.784, 1.934, 18.752], [9.613, 0.113, 22.96], [3.248, 8.865, 22.68], [2.924, 0.113, 24.495], [3.249, 5.364, 22.679], [0.523, 1.86, 22.478], [8.179, 0.111, 24.488], [4.364, 0.113, 22.971], [1.862, 0.182, 20.937], [10.43, 6.15, 16.407], [0.466, 9.138, 20.362], [0.854, 4.957, 20.4], [4.365, 3.615, 22.969], [1.506, 2.309, 15.935], [3.082, -0.112, 19.268], [6.844, 9.859, 17.733], [0.525, 8.858, 22.478], [8.496, 1.862, 22.672], [1.777, 1.862, 24.064], [2.922, 7.113, 24.493], [0.581, 1.778, 20.361], [9.887, 8.651, 12.548], [5.952, 3.186, 15.14], [0.996, 0.287, 16.519], [6.822, 7.243, 15.272], [8.702, 3.588, 18.196], [10.196, 7.16, 14.807], [1.789, 4.922, 15.265], [4.923, 4.834, 15.552], [9.682, 0.172, 20.804], [7.27, 9.951, 14.491], [9.067, 0.725, 16.664], [3.095, 7.1, 18.403], [7.481, 2.873, 14.208], [3.08, -0.069, 17.189], [4.828, 5.929, 18.606], [2.175, 7.161, 13.718], [6.234, 6.033, 16.922], [6.176, 8.48, 14.113], [7.116, 7.392, 20.158], [8.693, 0.976, 14.527], [9.438, 8.866, 18.898], [1.525, 8.958, 15.597], [4.854, 9.308, 15.164], [4.932, 6.62, 13.432], [0.841, 8.485, 13.911], [8.632, 6.623, 17.227]]}, "run_times": ["melt and quench of 2 cells with the learned potential PET-MAD, 64 runs (170 atoms): 2,594 to 6,460 s each on 4 vCPUs (AMD EPYC, Intel Xeon).", "r²SCAN relaxation, 128 runs (170 atoms): 470 to 13,228 s each on 16 vCPUs (AMD EPYC, Intel Xeon).", "HSE06 single point, 4 runs (170 atoms): 803 to 1,091 s each on 16 vCPUs (AMD EPYC)."]}